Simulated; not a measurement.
{"material": "amorphous Ge₇₈Pb₂₂ oxide", "nominal_atomic_percent": {"Ge": 28.06, "O": 64.03, "Pb": 7.91}, "how_its_cells_were_made": "The learned potential PET-MAD-S 1.6 cooled 6 melts of about 100 atoms (starting temperature 3300 to 3700 K) at 73 to 82 K/ps, with its pressure corrected to DFT's, to 45% of their starting temperature, and then to 300 K in a few ps. VASP, in r²SCAN+rVV10 without spin, then relaxed each glass's atoms and volume at 0 K. Springs kept the hot anions from pairing. So fast a quench leaves more disorder than a real glass has, and the composition may really crystallise or unmix.", "cell": "Number 4 of 6. One cell's values scatter about the glass's.", "atoms_in_the_cell": {"Ge": 28, "O": 64, "Pb": 8}, "structure": {"method": "A learned potential's quench, last relaxed in r²SCAN+rVV10 by our DFT code.", "cubic_cell_side_angstrom": 11.661, "positions_angstrom": {"Ge": [[7.22, 9.91, 6.07], [10.42, 8.85, 9.19], [2.53, 11.42, 7.79], [8.44, 9.86, 11.26], [3.19, 1.12, 1.59], [1.37, 2.25, 9.16], [10.17, 9.7, 6.3], [11.53, 0.04, 4.44], [9.7, 6.61, 5.58], [7.78, 7.27, 7.84], [2.3, 8.91, 2.93], [6.79, 7.15, 10.92], [8.25, 4.43, 4.09], [1.66, 4.45, 6.76], [4.27, 5.59, 7.69], [11.09, 2.36, 11.64], [8.42, 3.03, 1.34], [0.93, 6.01, 4.15], [6.3, 3.4, 8.12], [3.96, 3.98, 10.2], [2.89, 11.49, 4.53], [4.69, 9.05, 0.87], [11.0, 2.92, 4.81], [11.36, 6.13, 8.41], [1.17, 3.41, 2.32], [5.86, 4.67, 0.93], [9.71, 0.17, 1.76], [5.17, 0.75, 6.68]], "O": [[10.89, 1.31, 5.47], [8.84, 10.38, 1.26], [11.09, 9.7, 7.8], [5.89, 4.96, 7.36], [0.6, 3.43, 0.67], [1.56, 0.5, 9.03], [9.37, 8.37, 5.44], [6.06, 9.69, 1.75], [7.16, 10.72, 10.54], [8.1, 8.13, 11.55], [5.23, 7.82, 11.34], [4.85, 1.24, 1.01], [2.91, 9.69, 4.46], [7.8, 3.41, 8.9], [2.01, 0.79, 0.4], [6.98, 5.58, 11.58], [11.44, 2.26, 9.93], [8.31, 6.15, 4.44], [2.74, 2.62, 2.48], [10.86, 6.07, 4.29], [10.28, 11.31, 3.29], [6.78, 8.36, 6.85], [6.92, 9.88, 4.38], [0.68, 3.91, 5.33], [1.27, 9.85, 1.95], [11.47, 7.51, 9.53], [9.49, 3.71, 5.21], [1.4, 0.48, 3.77], [4.02, 7.25, 7.25], [10.08, 9.89, 10.54], [5.14, 2.97, 9.4], [3.66, 11.58, 2.84], [8.92, 4.25, 2.47], [1.34, 5.57, 8.12], [1.49, 5.05, 2.8], [8.82, 8.44, 8.63], [11.06, 6.86, 6.81], [5.63, 5.42, 2.45], [9.48, 3.05, 11.63], [6.74, 3.13, 0.95], [3.64, 8.22, 2.01], [3.42, 4.23, 6.93], [10.32, 4.94, 9.02], [4.43, 0.7, 5.09], [1.99, 5.9, 5.56], [11.4, 2.7, 3.1], [1.39, 7.67, 3.77], [5.99, 10.87, 6.92], [3.9, 10.21, 11.5], [1.13, 2.9, 7.59], [11.51, 10.18, 5.3], [3.96, 5.55, 9.43], [4.03, 0.69, 8.01], [2.49, 3.06, 10.21], [6.2, 2.13, 6.87], [4.31, 4.28, 0.21], [6.81, 3.54, 4.33], [10.91, 0.7, 0.6], [2.05, 11.65, 6.15], [6.67, 6.93, 9.17], [8.74, 10.7, 6.51], [8.49, 1.4, 2.04], [2.79, 9.75, 8.14], [8.6, 6.04, 6.98]], "Pb": [[5.26, 0.37, 10.62], [1.47, 10.4, 11.48], [6.03, 0.15, 2.84], [1.89, 8.22, 6.39], [4.85, 8.91, 8.63], [9.73, 3.07, 8.06], [4.77, 4.25, 4.1], [7.76, 8.45, 2.87]]}}, "density": {"method": "The volume that VASP's r²SCAN+rVV10 gave after the learned potential's quench.", "known_error": "It was 4% from the measured density (root mean square) in 45 oxide glasses and dense films.", "g_per_cm3": 4.94}, "thermal_conductivity": {"method": "Calculated by the harmonic theory of Allen and Feldman, in r²SCAN+rVV10 without spin, by our plane-wave PAW DFT code. That relaxed the cell's atoms again at its volume, to 0.003 eV/Å, and found its force constants by perturbation theory, at 500 eV and Γ. They were interpolated to 4×4×4 wavevectors, with the long-ranged forces of the Born charges. A mode's diffusivity sums its couplings to the others by the heat flux, and we gave that sum's delta function a Gaussian's standard deviation of 1 meV, which is four spacings of the lower half of the modes. The modes have Bose–Einstein statistics, and the structure is frozen at every temperature. Anharmonicity, the long free paths of sound waves, any electrons' heat and a film's interfaces are left out.", "known_error": "It usually reads low, and it failed its check on films. For about 55 bulk oxide glasses at room temperature, it gave a median 0.8 of the measured value, and 0.65 to 1.1 for eight in ten. About a quarter of those were measured as diffusivities, which we multiplied by our own heat capacities. For 19 oxide and nitride films the median was 0.8 too, but that range was 0.5 to 1.6, and it predicted the changes between one laboratory's films no better than assuming none. In–Zn and In–Ga–Zn oxides read 0.45 to 0.75, and no oxide of Hf or Zr could be checked. Other temperatures are nearly unchecked, and the cold values can be much lower still, as Si₃N₄'s was at 100 K.", "at_300_k_w_per_m_k": 0.451, "along_x_y_and_z_at_300_k_w_per_m_k": [0.44, 0.461, 0.451], "by_temperature_w_per_m_k": {"100 K": 0.278, "150 K": 0.351, "200 K": 0.396, "250 K": 0.428, "300 K": 0.451, "400 K": 0.481, "500 K": 0.499, "600 K": 0.51}}, "dielectric_response": {"method": "Perturbation theory in r²SCAN+rVV10 by our DFT code, on a shifted 2×2×2 mesh, with the ions' part from the harmonic modes at Γ. One soft mode can dominate that part in a cell.", "known_error": "These weren't themselves checked against measurements. In 356 oxide cells both constants were a median 2% above those of a method in VASP, whose static constant erred by about 25% against measured oxides. That one was 1.6 to 1.8 times too high for five of nine films with much La or Zr, and only 0.4 to 0.6 of the four highest measured constants, those of Nb₂O₅, SrTa₂O₆, LaLuO₃ and a bismuth borate.", "electronic_dielectric_constant": 3.16, "static_dielectric_constant": 8.77, "mean_born_charges_e": {"Ge": 3.39, "O": -1.83, "Pb": 2.77}}, "run_times": ["r²SCAN+rVV10 relaxation, perturbation theory with a field and Allen–Feldman sums in our DFT code (100 atoms): 875 s on 16 vCPUs (AMD EPYC)."]}